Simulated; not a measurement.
{"formula": "NaCuO", "space_group": "I4/mmm", "property": "band gap", "method": {"name": "HSE06, without phonons or spin–orbit coupling, but for the values that name the coupling", "program": "our DFT code", "known_error": "In our tests on 80 compounds of Cu or Ag, HSE06 missed the measured gap by 0.35 eV on average, and was usually too narrow."}, "notes": ["HSE06's band edges were sought on its k-mesh, at points where the ground state's bands lie at or near their edges, and where its own levels pointed to a narrower gap. So a place that symmetry doesn't fix is usually taken from those bands, and is only rough.", "Coordinates of k are in the reciprocal axes of the conventional cell."], "structure": {"cell": {"a": 8.748, "c": 4.665}, "sites": [["Na", "8i", 0.3268, 0, 0], ["Cu", "8h", 0.3511, 0.3511, 0], ["O", "8j", 0.2052, 0.5, 0]], "relaxed_in": "r²SCAN", "starting_structure": "a measured one from the Crystallography Open Database"}, "values": {"band_gap_eV": 2.69, "gap_type": "indirect", "valence_top_at": "zone-boundary point k = (1, 0, 0)", "conduction_bottom_at": "near k = (0, 0, 0.52)", "least_direct_gap_eV": 2.81, "least_direct_gap_at": "Γ", "band_gap_with_spin_orbit_eV": 2.67}, "ground_state": {"method": "r²SCAN", "program": "our DFT code", "energy_above_hull_meV_per_atom": 0, "band_gap_eV": 1.67, "magnetic_order": "none"}, "repeats": [{"of": "relaxation and ground state", "report": ["VASP relaxed NaCuO again in r²SCAN, from our DFT code's structure but with its own starting spins, with VASP's own PAW files and energies of the elements. Our DFT code's values are in brackets.", "It has space group I4/mmm, with a = 8.737 Å (8.748 Å), c = 4.656 Å (4.665 Å), and no atom shifted by more than 0.005 Å within the cell.", "Formation energy: −1.116 eV per atom (−1.102).", "Volume: 14.81 Å³ per atom (14.88).", "Gap in HSE06: 2.66 eV (2.69).", "Gap in r²SCAN: 1.68 eV (1.67).", "For the gap, VASP ran HSE06 on a coarse k-mesh. Its gap is corrected by the change in our DFT code's from that mesh to the ground state's, which is under 0.01 eV."], "run_times": {"this_calculation": ["The learned potential PET-OMat, finite-difference Hessian to precondition DFT's relaxation (12 atoms): 9 s on 4 vCPUs (Intel Xeon).", "Our DFT code, HSE06 single point with band energies (12 atoms, 24 k-points, bands at 3 k-points): 14 s on 16 vCPUs (AMD EPYC)."]}}, {"of": "a study of the band edges with spin–orbit coupling", "report": ["VASP calculated the crystal again in r²SCAN with spin–orbit coupling, self-consistently and with no atom moved. VASP's levels were taken at the k-points of our DFT code's edges. The bands without the coupling are our DFT code's.", "Band gap with the coupling: 1.66 eV, direct, at Γ.", "Without the coupling, neither edge is a threefold level that lies clear of the other bands, so no split-off energy is given.", "The crystal has an inversion, which with time reversal keeps every level twofold, so no band's spins are split."]}], "notes_on_the_results": {"notes": ["The gap with spin–orbit coupling is HSE06's, less the 0.02 eV that the coupling takes from the gap in r²SCAN on this structure.", "In r²SCAN the coupling makes the gap direct."]}, "run_times": {"this_property": ["Our DFT code, HSE06 single point with band energies (12 atoms, 81 k-points, bands at 7 k-points): 26 s on 16 vCPUs (AMD EPYC).", "Our DFT code, r²SCAN+SOC single point with band energies (12 atoms, 48 k-points, with a search for the band edges over many further k-points): 10 s on 16 vCPUs (AMD EPYC).", "Together these used 9.6 vCPU-minutes.", "Of these, the runs added for a study of the band edges with spin–orbit coupling (methods run: r²SCAN+SOC) used 2.7 vCPU-minutes.", "A calculation may also rest on runs that weren't added for it."]}}